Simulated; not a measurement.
{"fragment": "H2", "formula": "H2", "covered_by": "H*, 12 in the cell, or 9.7 a nm²", "face": "tetragonal MoSi₂(112)", "about": "Part of a network of reactions for the thermal atomic layer deposition of MoSi2 on itself. The slab was cut from the crystal at rev-vdW-DF2's lattice (a = 3.215, c = 7.867 Å), and is 8.3 Å thick, with its lowest 57% of atoms held and Si outermost. In rev-vdW-DF2 it had the lowest surface energy of 19 endings of 9 low-index faces that aren't polar, each in its smallest cell, at chemical potentials midway between those of the film's equilibria with its two neighbouring solids. In rev-vdW-DF2's tests of this slab with Cl, CO and an adatom, a finer k-mesh than the energies' moved an energy of adsorption by up to 0.02 eV (1.8%), a wider cell (where the site was the same) by 0.03 eV (2.3%), and more held layers by 0.09 eV (7.4%), where the percentages are of those energies' mean size. Its outer atoms shift off their symmetric places, in patterns that lie within 0.02 eV a cell of one another. The film is taken to be this form of the crystal, though it may grow in another, or be amorphous.", "method": "Plane-wave PAW DFT in our DFT code. rev-vdW-DF2 made the structures and vibrations, from starts that learned potentials proposed, and r²SCAN+rVV10, optB88-vdW and RPBE are single points on those structures. optB88-vdW is close kin to rev-vdW-DF2, so their agreement shows little. RPBE has no dispersion, so it binds large fragments too weakly, to the slab and to each other. A star marks what is adsorbed. Energies are electronic, with no zero-point energy unless they say so. PET-MAD ran with D3 dispersion. The slab is Mo24Si60, with its lowest 48 atoms held, in a cell of 1.24 nm² by 25 Å, with a dipole correction. Its k-mesh is 2×2 shifted for structures and 3×3 for energies, which are extrapolated from a Gaussian smearing of 0.2 eV. Each energy had a search for lower electronic states. rev-vdW-DF2's also tested for a magnet, and the other methods have spin only where it found one. In a bond or a structure the slab's atoms are marked (s) and the layer's (l), and z is from the slab's highest atom under the layer alone. Atoms count as bonded within 1.22 times the sum of their covalent radii plus 0.1 Å, and hollows of different stacking aren't told apart. Wavenumbers are with the slab held still, so by the reduced mass the stretch of a bond to one of its atoms is too low, by up to about half where that atom is much the lighter. The layer is held still too, so the stretch of a heavy atom's bond to one of its light atoms can be several times too low. The layer's copies are spectators, and whatever the equation names is added to them. Every structure has that same count, which stay whole on the slab but are arranged anew, and its energy is taken against the layer alone, as its own search arranged it, which needn't be the lowest way. What is added can squeeze the spectators into the rest of a small cell, which can cost more than on a wide face at this coverage. Only a metal atom that is added, bare or in a complex, may bond to spectators, and not if one of its ligands is their like. Any other bond to one counts as another species, and so as another step. Whether such a layer would form, or last at a process's temperature, isn't tested here.", "the_layer_alone_in_rev-vdW-DF2": {"copies_by_their_bonds": {"H to 1 Si": 6, "H to 1 Mo and 1 Si": 6}}, "known_errors": ["Against 9 binding energies of H, O and small molecules on Ru, Rh and Ir, derived from measurements, the mean absolute error was 0.33 eV (29% of the mean size) in rev-vdW-DF2, 0.49 (43%) in r²SCAN+rVV10, 0.33 (29%) in optB88-vdW and 0.29 (25%) in RPBE. In rev-vdW-DF2, all of them were too strong. RPBE's error is mostly that of NH₃ and two alkanes, which it binds too weakly or not at all. In rev-vdW-DF2, 7 differences between them of over 0.2 eV (0.61 on average) were 25% off, and 100% had the right sign. So rev-vdW-DF2 missed our pass mark (0.2 eV and 25%, with differences under 50% off and 85% right in sign). Trends between faces are barely tested. No measured case had a halogen, a precursor or a large ligand, or was on Mo or a compound.", "That check is of clean faces. Among spectators only two values were checked, water's binding among O on Ru and CO's barrier to burning among O on Rh (with 0.44 of a layer, against the measured 0.5), and the mean absolute error was 0.18 eV (20% of the mean size) in rev-vdW-DF2, 0.33 (37%) in r²SCAN+rVV10, 0.18 (21%) in optB88-vdW and 0.27 (30%) in RPBE. These are too few for a pass.", "A lower arrangement may exist. A fragment that is no step's reactant has seldom had such a start.", "Of 161 random states and tops on covered faces, a search twice as long from another seed found one lower by over 0.1 eV for 29 (18%), by 1.12 eV at most, and only a higher one for 25. It found one for 1 of the 2 that had none.", "In 14 random cases with no spin in the narrower cells, VASP's r²SCAN+rVV10 gave the saddles' heights over their two ends within 0.008 eV of this program's on average (1.0% of their mean size), and 0.04 eV at worst."], "search": "The learned potential PET-MAD relaxed 56 starts, and then 32 changes to the lowest. The starts brought the free molecule down onto the layer or into a hole in it, or took its poses from the clean face, so a lower form may lie behind a barrier. Another learned potential relaxed the lowest again. DFT relaxed 5 of the proposed structures.", "reaction": "H2(g) → H2*", "its_energy_eV": {"covered": {"rev-vdW-DF2": -0.08, "r²SCAN+rVV10": -0.07, "optB88-vdW": -0.1, "RPBE": 0.03, "range": "0.13 eV, of values near zero (0.03 eV without RPBE)", "signs": "too near zero to tell"}, "clean": {"rev-vdW-DF2": -0.06, "r²SCAN+rVV10": -0.06, "optB88-vdW": -0.08, "RPBE": 0.02}}, "rise_from_the_clean_face_eV": {"rev-vdW-DF2": -0.02, "r²SCAN+rVV10": -0.02, "optB88-vdW": -0.02, "RPBE": 0.01, "range": "0.03 eV, of values near zero (0.00 eV without RPBE)", "signs": "too near zero to tell"}, "in_rev-vdW-DF2": {"bonded": "it lies clear of the slab", "bonded_on_the_clean_face": "no bond to the slab", "bonds_to_the_slab_Å": "none, and the nearest contact is 3.25 Å", "own_bonds_Å": {"H1–H2": 0.75}, "bader_charge_e": -0.01, "bader_charges_e": {"H1": -0.01, "H2": -0.0}, "work_function_eV": {"the_layer_alone": 4.74, "with_it": 4.73}, "wavenumbers_cm-1": "33 104 110 138 150 4261", "to_the_nearest_spectators_Å": ["H1–H(l) 2.76", "H2–H(l) 2.93", "H2–H(l) 2.98"], "structure_Å": "H1 0.00 0.00 2.31; H2 -0.53 0.40 2.66; H(l) 1.27 -1.55 0.42; H(l) -1.94 1.66 0.42; H(l) -3.27 0.22 1.49"}, "run_times": ["a search for a fragment's layers with the learned potential PET-MAD (113 atoms): 2,880 s on 16 vCPUs (AMD EPYC).", "anneals by molecular dynamics, and relaxations with a learned potential, and not DFT (96 atoms): 117 s on one shared H100.", "relaxations with a learned potential, and not DFT, 2 runs (96 to 98 atoms): 1 to 3 s each on one shared H100.", "rev-vdW-DF2 relaxation of a slab in our DFT code, 9 runs (96 to 98 atoms): 44 to 287 s each on 16 vCPUs (AMD EPYC, Intel Xeon).", "rev-vdW-DF2 single point on a slab in our DFT code, with a search for lower electronic states, 4 runs (96 to 98 atoms): 62 to 245 s each on 16 vCPUs (AMD EPYC, Intel Xeon).", "a search for a fragment's poses with the learned potential PET-MAD (86 atoms): 152 s on 16 vCPUs (AMD EPYC).", "a search for a fragment's poses among spectators with the learned potential PET-MAD (98 atoms): 270 s on 16 vCPUs (AMD EPYC).", "r²SCAN+rVV10 single point on a slab in our DFT code, with a search for lower electronic states, 2 runs (96 to 98 atoms): 139 to 208 s each on 16 vCPUs (AMD EPYC, Intel Xeon).", "optB88-vdW single point on a slab in our DFT code, with a search for lower electronic states, 2 runs (96 to 98 atoms): 34 to 52 s each on 16 vCPUs (AMD EPYC).", "RPBE single point on a slab in our DFT code, with a search for lower electronic states, 2 runs (96 to 98 atoms): 32 to 37 s each on 16 vCPUs (AMD EPYC).", "rev-vdW-DF2 force constants of an adsorbate by finite differences in our DFT code (98 atoms): 234 s on 16 vCPUs (AMD EPYC)."]}